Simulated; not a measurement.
{"formula": "CsF", "space_group": "Fm-3m", "property": "large polarons", "method": {"name": "r²SCAN, by Fröhlich's model and Feynman's solution of it, from the band masses, the Born charges and the vibrations at Γ", "program": "dft", "known_error": "In our tests on six simple semiconductors and halides, the electrons' coupling lay within 20% of the value that follows from measurements in five (listed by Devreese, arXiv:cond-mat/0004497) and was half of it in CuCl (whose measured phonon we took from memory), and holes, edges of d or f bands and compounds of Pb, Bi or Po weren't tested."}, "notes": ["Masses are in electron masses, at the polar phonons' energy from each band edge, and α is the Fröhlich coupling. The model leaves out short-range forces, which can trap a carrier whatever its α.", "The remaining notes are on the crystal's structure and ground state.", "The gap of a halide in r²SCAN is typically 25 to 35% too narrow, by our tests."], "structure": {"cell": {"a": 6.012}, "sites": [["Cs", "4a", 0, 0, 0], ["F", "4b", 0.5, 0.5, 0.5]], "relaxed_in": "r²SCAN", "starting_structure": "a measured one from the Crystallography Open Database"}, "values": {"electron_frohlich_coupling": 4.45, "electron_polaron_binding_meV": 140, "electron_polaron_mass_m_e": 1.3, "hole_frohlich_coupling": 11.6, "hole_polaron_binding_meV": null, "hole_polaron_mass_m_e": null, "mean_longitudinal_polar_phonon_meV": 29}, "ground_state": {"method": "r²SCAN", "program": "dft", "energy_above_hull_meV_per_atom": 0, "magnetic_order": "none"}, "notes_on_the_results": {"notes": ["ε∞ is 2.27 and ε₀ is 8.37, and 1/ε∞ − 1/ε₀, as a mean over directions, is 0.320. The longitudinal polar modes that screen most lie at about 29 meV.", "Electrons, at Γ: the conductivity mass is 0.42, and α uses ⟨√m⟩² = 0.42. Summed over the polar modes, α is 4.45, and with a mean phonon of 29 meV the length √(ħ/2mω) is 17.6 Å. The polaron is bound by 140 meV, and its mass is 1.3. Another valley at X, 0.09 eV further from the gap, is left out.", "Holes, at X: the conductivity mass is 2.0, and α uses ⟨√m⟩² = 2.9. Summed over the polar modes, α is 11.65, and with a mean phonon of 29 meV the length √(ħ/2mω) is 6.7 Å. The polaron is bound by 509 meV, and its mass is 2500. With the band's anisotropy, the coupling is taken to add to the polaron's mass as α = 16.56 would in a round band. By direction and band, the masses run from about 0.81 to 7.8 or more, so one mass stands for them only roughly. The polaron's binding and mass count as no value, since so strongly coupled a carrier may well trap itself and hop, which a large polaron's model doesn't describe."]}, "run_times": {"this_property": ["r²SCAN DFPT Γ-point phonons, permittivity and Born charges with their ground state (2 atoms, 6×6×6 k-mesh, further k-points of its own for the field's response): 11 s on 4 vCPUs (Intel Xeon).", "r²SCAN single point with band energies, 4 runs (2 atoms, 6×6×6 k-mesh): from 3 s (bands at 4 k-points) to 6 s (bands at 56 k-points) on 4 vCPUs (Intel Xeon), summing to 19 s.", "Together these used 2.0 vCPU-minutes."]}}